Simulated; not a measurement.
{"formula": "Ag2TeSeS2", "space_group": "Cc", "property": "surface energy and band edges", "of": {"face": "(1 1 -1)", "terminations": ["0.5 Ag (out of AgSe), with S at 0.68 Å beneath it as cut", "Ag0.5Se (out of AgSe), with Ag at 0.38 Å beneath it as cut"]}, "method": {"name": "r²SCAN+rVV10 on a slab, with HSE06 for the band edges that are marked so", "program": "dft", "known_error": "In our tests on ten faces, ionisation energies were on average 0.4 eV off in HSE06 and 0.8 in r²SCAN, and up to 1.1 and 1.7 too low (MgO), and seven faces' affinities 0.3 and 0.4 eV off on average, and up to 0.9 and 1.2; the surface energy is untested."}, "notes": ["The cut shares one plane's atoms unevenly between the two sides, and a face that ends in a whole plane can have very different values.", "The cut breaks 5.7 Ag–S (2.58 to 2.75 Å) and 3.8 Ag–Se (2.61 to 2.78 Å) bonds per nm², for the two new faces together.", "The slab's two sides differ, so its energy and stress are their means, and any pair of numbers is in the order of the terminations.", "The slab is bare and stoichiometric. A learned potential (PET-OMat) chose its cut and starting positions, from which r²SCAN+rVV10 relaxed it, with its middle held. A reconstruction may have been missed.", "The values leave out spin–orbit coupling.", "The remaining notes are on the crystal's structure and ground state.", "r²SCAN+rVV10 puts Cu's and Ag's filled d levels too high, so such a compound's gap is typically 0.6 to 1.1 eV too narrow, and can close."], "caution": "Some of these results are doubtful; see the notes after them.", "values": {"mean_surface_energy_J_per_m2": 0.42, "ionisation_energy_eV": [5.43, 5.51], "electron_affinity_eV": [4.18, 4.27], "ionisation_energy_hse06_eV": [5.79, 5.86], "electron_affinity_hse06_eV": [3.9, 3.97], "mean_tensile_surface_stress_averaged_over_directions_N_per_m": 0.0, "outer_atoms_move_out_from_slab_middle_A": [{"Ag": -0.89}, {"Se": {"least": 0.03, "greatest": 0.15}, "Ag": -0.74}]}, "structure": {"cell": {"a": 6.914, "b": 11.698, "c": 7.615, "beta": 113.77}, "sites": [["Ag", "4a", 0, 0.0663, 0], ["Ag", "4a", 0.0066, 0.2803, 0.4953], ["Te", "4a", 0.0223, 0.4003, 0.9991], ["Se", "4a", 0.2694, 0.116, 0.6681], ["S", "4a", 0.2272, 0.2358, 0.1386], ["S", "4a", 0.2601, 0.4576, 0.698]], "relaxed_in": "r²SCAN+rVV10", "starting_structure": "a calculated one from the Open Quantum Materials Database", "slab": {"atoms": 72, "thickness_A": 16.1, "surface_cell": {"a": 7.96, "b": 13.59, "gamma": 104.2}}}, "ground_state": {"method": "r²SCAN+rVV10", "program": "dft", "energy_above_hull_meV_per_atom": 4, "magnetic_order": "none"}, "notes_on_the_results": {"notes": ["Relaxing moves Ag atoms by up to 1.1 Å, so the values are of a face that has rearranged, and may no longer end as it was cut.", "Another cut of this face, which the learned potential puts about as low or lower, wasn't calculated to the end or failed a check."]}, "run_times": {"this_property": ["The learned potential PET-OMat, first guess at the structure, which DFT may not use (12 atoms): 11 s on 4 vCPUs (Intel Xeon).", "The learned potential PET-OMat, screening and relaxations of candidate slabs, 5 runs (at most 128 atoms): from 63 s (1 face) to 6.3 min (15 faces) on 16 vCPUs (AMD EPYC), summing to 13 min.", "r²SCAN+rVV10 single point, 27 runs: from 13 s (36 atoms, 9 k-points, cell with vacuum) to 7.7 min (120 atoms, 24 k-points, cell with vacuum) on 16 vCPUs (AMD EPYC), summing to 39 min.", "r²SCAN+rVV10 single point, 9 runs: from 16 s (12 atoms, 36 k-points) to 41 s (24 atoms, 9 k-points, cell with vacuum) on 4 vCPUs, summing to 4.3 min.", "r²SCAN+rVV10 relaxation in a fixed cell, 6 runs (cell with vacuum): from 30 s (36 atoms, 9 k-points, 7 steps) to 3.0 min (72 atoms, 6 k-points, 7 steps) on 16 vCPUs (AMD EPYC), summing to 6.1 min.", "r²SCAN+rVV10 single point with band energies, 3 runs (cell with vacuum): from 39 s (36 atoms, 9 k-points, bands at 20 k-points) to 2.8 min (72 atoms, 6 k-points, bands at 17 k-points) on 16 vCPUs (AMD EPYC), summing to 4.4 min.", "r²SCAN+rVV10 single point with band energies, 2 runs (12 atoms, bands at 1 k-point): 12 s (3×3×3 k-mesh) and 21 s (63 k-points) on 4 vCPUs (Intel Xeon).", "HSE06 single point with band energies (12 atoms, 63 k-points, bands at 4 k-points): 42 s on 16 vCPUs (AMD EPYC).", "HSE06 single point, 3 runs (cell with vacuum): from 37 s (24 atoms, 4 k-points) to 81 s (48 atoms, 2 k-points) on 16 vCPUs (AMD EPYC), summing to 2.6 min.", "Together these used 18 vCPU-hours.", "These runs were for 10 cuts of its faces together."]}}